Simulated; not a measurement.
{"formula": "Y3Mg4Ag", "space_group": "P4/mmm", "property": "Bader charges", "method": {"name": "r²SCAN, with Bader's analysis of the density", "program": "our DFT code", "known_error": "In our tests on over 100 crystals, our DFT code's and VASP's mean charges of an element differed by 0.01 e in the median, and by about 0.3 e at most, in perchlorates, where our DFT code's match a calculation with all the electrons."}, "notes": ["Sites are numbered by element in the order of the structure's list, and are given only where an element's atoms differ by 0.05 e or more.", "A Bader charge is not an oxidation state: in a salt it's usually smaller, and in an alloy it also counts how the atoms share the space.", "Our own script averages the atoms' charges, and gives any maximum of the density on a bond between two like atoms of a non-metal or metalloid to those atoms.", "Electrons between the atoms, as in an electride, count as an atom's unless the density has a maximum there."], "caution": "The crystal's structure or ground state is in some doubt; see the notes after the results.", "structure": {"cell": {"a": 3.635, "c": 15.277}, "sites": [["Y", "1a", 0, 0, 0], ["Y", "2g", 0, 0, 0.2629], ["Mg", "2h", 0.5, 0.5, 0.1319], ["Mg", "2h", 0.5, 0.5, 0.4023], ["Ag", "1b", 0, 0, 0.5]], "relaxed_in": "r²SCAN", "starting_structure": "a calculated one from the Alexandria database"}, "values": {"mean_charges_e": {"Y": 0.95, "Mg": -0.2, "Ag": -2.05}, "charges_of_unlike_sites_e": {"Mg1": -0.9, "Mg2": 0.5}, "mean_basin_volumes_Å3": {"Y": 23.5, "Mg": 23.2, "Ag": 38.6}}, "ground_state": {"method": "r²SCAN", "program": "our DFT code", "energy_above_hull_meV_per_atom": 73, "magnetic_order": "ferromagnetic", "kind_of_order_is_decided_in_this_method": false}, "notes_on_the_results": {"notes": ["The remaining notes are on the crystal's structure and ground state.", "The magnetic order is undecided, since the lowest states are too close to rank with confidence. DFT often gives a metal weak moments that the real one lacks, so this one's may not be real."]}, "run_times": {"this_property": ["Our DFT code, r²SCAN single point with Bader charges (8 atoms, 484 k-points, spin-polarised): 66 s on 4 vCPUs (AMD EPYC)."]}}